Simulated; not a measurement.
{"formula": "YPtSn2", "space_group": "Cmcm", "property": "relaxed structure and formation energy", "method": {"name": "r²SCAN", "program": "our DFT code", "known_error": "On alloys and other crystals with few anions or none in our tests, it missed measured formation enthalpies by 0.05 eV per atom and volumes by 1.5% on average. Its competing phases and elements may have used any of our builds. Put on one zero, their energies agreed within 0.13 meV per atom in nine of ten, but about one magnetic run in fifty ended in another state."}, "notes": ["The values with spin–orbit coupling rest on a further run, with no atom moved. All the others leave it out. In our tests on six compounds, our DFT code and VASP differed by 0.01 eV per atom on average in the coupling's effect on the formation energy.", "The hull is built from a list of measured and predicted phases of these elements, in the same method. Most of those were relaxed by a learned potential and then loosely by DFT, which in a few left the potential's cell as it was.", "In our tests the cohesive energies of 22 transition metals missed by 0.4 eV per atom on average, and a compound carries its elements' errors in proportion.", "The states at the Fermi level are averaged over about 0.1 eV.", "A label such as Sn1 counts that element's sites, in the structure's order.", "The formation energy is relative to hcp Y (ferromagnetic in r²SCAN, unlike the real metal; the moments lower that metal by about 40 meV per Y atom), fcc Pt and grey Sn.", "r²SCAN puts grey tin, the reference for Sn, about 0.1 eV per atom too far below white tin, the metal (against the real difference in Mehl et al., arXiv:2010.07168). So a metal's formation energy can be about 0.1 eV too high for each Sn atom, as our fit to measured intermetallics also finds, with a wide scatter. That changes its energy above the hull only where elemental Sn is a competing phase."], "structure": {"cell": {"a": 4.246, "b": 19.618, "c": 4.546}, "sites": [["Y", "4c", 0, 0.1054, 0.25], ["Pt", "4c", 0, 0.3299, 0.25], ["Sn", "4c", 0, 0.4605, 0.25], ["Sn", "4c", 0, 0.7458, 0.25]], "relaxed_in": "r²SCAN", "before_relaxation": {"source": "a guess, made by putting other elements into a structure that a learned potential had relaxed, and scaling its cell", "space_group": "Cmcm", "cell": {"a": 4.527, "b": 18.232, "c": 4.619}, "sites": [["Y", "4c", 0, 0.1099, 0.25], ["Pt", "4c", 0, 0.3202, 0.25], ["Sn", "4c", 0, 0.4589, 0.25], ["Sn", "4c", 0, 0.7487, 0.25]]}}, "values": {"formation_energy_eV_per_atom": -0.739, "energy_above_hull_meV_per_atom": 148, "cohesive_energy_eV_per_atom": 4.82, "band_gap_eV": 0.0, "states_at_fermi_level_per_eV_per_atom": 0.3, "unenhanced_sommerfeld_coefficient_mJ_per_K2_per_mol_of_atoms": 0.72, "density_g_per_cm3": 9.15, "volume_Å3_per_atom": 23.66, "magnetic_order": "none", "formation_energy_with_spin_orbit_eV_per_atom": -0.725, "band_gap_with_spin_orbit_eV": 0.0, "states_at_fermi_level_with_spin_orbit_per_eV_per_atom": 0.3, "dimensions_of_bonding": 3, "is_polar": false, "nearest_neighbours_Å": {"Pt–Sn": 2.56, "Y–Pt": 3.36}, "neighbours": {"Y": "4 Pt at 3.36 Å and 10 Sn at 3.37 to 3.70 Å", "Pt": "5 Sn (1 at 2.56, 2 at 2.69 and 2 at 2.71 Å) and 4 Y at 3.36 Å", "Sn1": "1 Pt at 2.56 Å, 2 Sn at 2.75 Å and 6 Y (4 at 3.37 and 2 at 3.55 Å)", "Sn2": "4 Pt (2 at 2.69 and 2 at 2.71 Å), 4 Sn at 3.11 Å and 4 Y (2 at 3.48 and 2 at 3.70 Å)"}, "lowest_mixture_of_other_formulas": [{"formula": "YPtSn", "space_group": "P-62m", "share_of_atoms": 0.75, "formation_energy_eV_per_atom": -1.183, "structure_is_by_analogy": true}, {"formula": "Sn", "share_of_atoms": 0.25}], "energy_above_that_mixture_meV_per_atom": 148}, "notes_on_the_results": {"notes": ["DFT reaches this structure both by itself and after a learned potential has taken the relaxation's first steps. No distortion of lower symmetry was looked for, except any that an order of spins or orbitals brings, so the crystal may be unstable against one.", "Another structure of this formula, one built by analogy with a form of YPtGe₂, in space group Immm, lies 70 meV per atom below the crystal. That structure has a formation energy of −0.810 eV per atom and 23.4 Å³ per atom, and is listed with 16 atoms in its primitive cell. On its own mesh of k-points, that structure's gap is zero in r²SCAN.", "No lower state came from starting with parallel or opposed spins."]}, "run_times": {"relaxation_and_ground_state": ["The learned potential PET-MAD, first guess at the structure, which DFT may not use (8 atoms): 10 s on 4 vCPUs (Intel Xeon).", "Our DFT code, r²SCAN single point, 9 runs (8 atoms): from 8 s (160 k-points, light settings) to 28 s (160 k-points, spin-polarised, light settings) on 4 vCPUs, summing to 2.5 min.", "Our DFT code, r²SCAN single point, 4 runs (16 atoms, spin-polarised, light settings): from 14 s (80 k-points) to 31 s (144 k-points) on 16 vCPUs (AMD EPYC), summing to 75 s.", "Our DFT code, r²SCAN relaxation, 2 runs (8 atoms): 14 s (216 k-points, 9 steps) and 20 s (560 k-points, 6 steps) on 16 vCPUs (AMD EPYC).", "Our DFT code, r²SCAN relaxation, 2 runs (8 atoms): 19 s (72 k-points, 7 steps) and 20 s (80 k-points, 5 steps) on 4 vCPUs (AMD EPYC).", "Our DFT code, r²SCAN single point with band energies (8 atoms, 280 k-points, bands at 236 k-points): 11 s on 16 vCPUs (AMD EPYC).", "Our DFT code, r²SCAN single point with density of states (8 atoms, 100 k-points, 800-point k-mesh for the density of states): 25 s on 4 vCPUs (AMD EPYC).", "Our DFT code, r²SCAN+SOC single point with density of states (8 atoms, 100 k-points, 800-point k-mesh for the density of states): 21 s on 16 vCPUs (AMD EPYC).", "Together these used 52 vCPU-minutes."]}}